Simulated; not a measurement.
{"formula": "Ca3LaSi8", "space_group": "P-4m2", "property": "Bader charges", "method": {"name": "r²SCAN, with Bader's analysis of the density", "program": "our DFT code", "known_error": "In our tests on over 100 crystals, our DFT code's and VASP's mean charges of an element differed by 0.01 e in the median, and by about 0.3 e at most, in perchlorates, where our DFT code's match a calculation with all the electrons."}, "notes": ["A Bader charge is not an oxidation state: in a salt it's usually smaller, and in an alloy it also counts how the atoms share the space.", "Our own script averages the atoms' charges, and gives any maximum of the density on a bond between two like atoms of a non-metal or metalloid to those atoms.", "Electrons between the atoms, as in an electride, count as an atom's unless the density has a maximum there."], "structure": {"cell": {"a": 4.319, "c": 13.467}, "sites": [["Ca", "1a", 0, 0, 0], ["Ca", "2g", 0, 0.5, 0.2465], ["La", "1c", 0.5, 0.5, 0.5], ["Si", "2e", 0, 0, 0.4142], ["Si", "2f", 0.5, 0.5, 0.0851], ["Si", "2g", 0, 0.5, 0.6667], ["Si", "2g", 0, 0.5, 0.837]], "relaxed_in": "r²SCAN", "starting_structure": "a calculated one from the Materials Project"}, "values": {"mean_charges_e": {"Ca": 1.37, "La": 1.42, "Si": -0.69}, "mean_basin_volumes_Å3": {"Ca": 14.0, "La": 22.1, "Si": 23.4}}, "ground_state": {"method": "r²SCAN", "program": "our DFT code", "energy_above_hull_meV_per_atom": 10, "magnetic_order": "none"}, "run_times": {"this_property": ["Our DFT code, r²SCAN single point with Bader charges (12 atoms, 384 k-points): 29 s on 4 vCPUs (AMD EPYC)."]}}